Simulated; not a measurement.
{"formula": "Sr3Rh3Cu8", "space_group": "Immm", "property": "electric field gradients and quadrupole couplings", "method": {"name": "r²SCAN", "program": "dft", "known_error": "In our tests on 74 crystals, 83 quadrupole couplings of various elements lay typically 10% from the measured ones, and within 25% four times in five, though small ones can be far off."}, "notes": ["The gradients are for atoms at rest. Vzz is the tensor's principal value of largest size. A coupling is the size of eQVzz/h, for the isotope's tabulated quadrupole moment Q (Stone, IAEA, INDC(NDS)-0833, 2021). A site's number counts its element's sites in the structure's order."], "caution": "Some of these results are doubtful; see the notes after them.", "structure": {"cell": {"a": 4.185, "b": 10.084, "c": 12.272}, "sites": [["Sr", "2a", 0, 0, 0], ["Sr", "4i", 0, 0, 0.3212], ["Rh", "2d", 0.5, 0, 0.5], ["Rh", "4h", 0, 0.2226, 0.5], ["Cu", "8l", 0, 0.2754, 0.108], ["Cu", "8l", 0, 0.293, 0.3031]], "relaxed_in": "r²SCAN", "starting_structure": "a calculated one from the Alexandria database"}, "values": {"sites": {"Sr1": {"Vzz_1e21_V_per_m2": -9.62, "asymmetry": 0.57, "isotope": "87Sr", "quadrupole_coupling_size_MHz": 70.9, "highest_NQR_line_MHz": 11.5}, "Sr2": {"Vzz_1e21_V_per_m2": -5.52, "asymmetry": 0.31, "isotope": "87Sr", "quadrupole_coupling_size_MHz": 40.7, "highest_NQR_line_MHz": 6.73}, "Rh1": {"Vzz_1e21_V_per_m2": -6.99, "asymmetry": 0.5}, "Rh2": {"Vzz_1e21_V_per_m2": 1.59, "asymmetry": 0.19}, "Cu1": {"Vzz_1e21_V_per_m2": 3.28, "asymmetry": 0.01, "Vzz_axis": "at 48° to its shortest bond (to Cu)", "isotope": "63Cu", "quadrupole_coupling_size_MHz": 17.4, "highest_NQR_line_MHz": 8.72}, "Cu2": {"Vzz_1e21_V_per_m2": 4.48, "asymmetry": 0.15, "Vzz_axis": "at 89° to its shortest bond (to Cu)", "isotope": "63Cu", "quadrupole_coupling_size_MHz": 23.8, "highest_NQR_line_MHz": 12.0}}}, "ground_state": {"method": "r²SCAN", "program": "dft", "energy_above_hull_meV_per_atom": 124, "magnetic_order": "none"}, "notes_on_the_results": {"notes": ["By Löwdin's projections, Cu1's d orbitals hold 9.73 electrons, and dxy + dx²−y² − (dxz + dyz)/2 − dz² is −0.02, with z along the axis of Vzz; Cu2's d orbitals hold 9.78 electrons, and dxy + dx²−y² − (dxz + dyz)/2 − dz² is −0.04, with z along the axis of Vzz. These counts move charge from anions to cations, so they compare only between sites with like neighbours, and to about 0.03 electron. A positive imbalance makes Vzz more positive, but uneven p orbitals, which aren't counted, often outweigh it.", "At Sr1, Sr2, Rh1 and Rh2, a coarser mesh of k-points may change the gradient by up to a quarter, or by 0.04 × 10²¹ V/m² where it is small."]}, "run_times": {"this_property": ["r²SCAN single point with electric field gradients, 2 runs (14 atoms): 17 s (375 k-points) and 40 s (768 k-points) on 16 vCPUs (Intel Xeon).", "r²SCAN single point (14 atoms, 375 k-points): 31 s on 16 vCPUs (Intel Xeon).", "Together these used 23 vCPU-minutes."]}}